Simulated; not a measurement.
{"formula": "Y2RhAu", "space_group": "Amm2", "property": "plasma frequency and Fermi velocity", "method": {"name": "r²SCAN", "program": "The DFT code and BoltzTraP2 26.3.1", "known_error": "In our tests on 28 metals, its plasma frequencies missed the measured ones by 13% in the median and were mostly too high, most of all in the magnets Fe and FeSn, at 1.7 and 2.6 times the measured."}, "notes": ["BoltzTraP2 interpolated the bands from 396 irreducible k-points. The sums over the Fermi surface are at 300 K, without spin–orbit coupling. The plasma frequency is Drude's, unscreened. All electrons are taken to have one mean free path λ, which isn't calculated. Correlations that make electrons heavier are left out."], "values": {"plasma_frequency_eV": 4.21, "rms_fermi_velocity_1e5_m_per_s": 5.0, "resistivity_times_mean_free_path_1e-16_ohm_m2": 14.6, "lowest_plasma_frequency_eV": 3.41, "highest_plasma_frequency_eV": 4.7, "resistivity_times_mean_free_path_along_best_axis_1e-16_ohm_m2": 12.3, "resistivity_times_mean_free_path_along_worst_axis_1e-16_ohm_m2": 22.0}, "structure": {"cell": {"a": 4.508, "b": 3.786, "c": 10.51}, "sites": [["Y", "2a", 0, 0, 0], ["Y", "2b", 0.5, 0, 0.2794], ["Rh", "2a", 0, 0, 0.7325], ["Au", "2b", 0.5, 0, 0.5603]], "relaxed_in": "r²SCAN", "starting_structure": "a calculated one from the Alexandria database"}, "ground_state": {"method": "r²SCAN", "program": "dft", "energy_above_hull_meV_per_atom": 22, "magnetic_order": "none"}, "notes_on_the_results": {"notes": ["The plasma frequency is 4.70 eV along a, 4.40 along b and 3.41 along c, with a root mean square of 4.21. On their own k-mesh, these sums have 0.61 states per eV and atom at the Fermi level.", "The resistivity times λ is 12.3 × 10⁻¹⁶ Ω m² along b, 12.7 along a and 22.0 along c, with a harmonic mean of 14.6."]}, "run_times": {"this_property": ["r²SCAN single point with band energies, 3 runs (4 atoms, 480 k-points): from 18 s (bands at 150 k-points) to 32 s (bands at 320 k-points) on 4 vCPUs (AMD EPYC), summing to 71 s.", "BoltzTraP2, band interpolation and Boltzmann transport, 2 runs (4 atoms, 3 bands): 6 s (396 irreducible k-points) and 7 s (150 irreducible k-points) on 4 vCPUs (Intel Xeon).", "Together these used 5.6 vCPU-minutes."]}}